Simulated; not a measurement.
{"formula": "NiIrF6", "space_group": "R-3", "property": "Bader charges", "method": {"name": "r²SCAN+U (U = 2.4 eV on Ni), with Bader's analysis of the density", "program": "our DFT code", "known_error": "In our tests on over 100 crystals, our DFT code's and VASP's mean charges of an element differed by 0.01 e in the median, and by about 0.3 e at most, in perchlorates, where our DFT code's match a calculation with all the electrons."}, "notes": ["A Bader charge is not an oxidation state: in a salt it's usually smaller, and in an alloy it also counts how the atoms share the space.", "Our own script averages the atoms' charges, and gives any maximum of the density on a bond between two like atoms of a non-metal or metalloid to those atoms.", "The values leave out spin–orbit coupling.", "The remaining notes are on the crystal's structure and ground state.", "r²SCAN+U can choose the wrong magnetic order, or give one to a crystal that really has none."], "caution": "The crystal's structure or ground state is in some doubt; see the notes after the results.", "values": {"mean_charges_e": {"Ni": 1.55, "Ir": 2.21, "F": -0.63}, "mean_basin_volumes_Å3": {"Ni": 8.7, "Ir": 12.0, "F": 12.7}}, "structure": {"cell": {"a": 4.957, "c": 13.666}, "sites": [["Ni", "3a", 0, 0, 0], ["Ir", "3b", 0, 0, 0.5], ["F", "18f", 0.0082, 0.3559, 0.2499]], "relaxed_in": "r²SCAN+U (U = 2.4 eV on Ni)", "starting_structure": "a calculated one, made by putting other elements into a structure from the Materials Project or the Crystallography Open Database and relaxing it with the learned potential PET-OMat"}, "ground_state": {"method": "r²SCAN+U", "program": "our DFT code", "energy_above_hull_meV_per_atom": 0, "magnetic_order": "ferromagnetic"}, "notes_on_the_results": {"notes": ["The remaining notes are on the crystal's structure and ground state.", "The crystal has moments on Ir, which has no U, and in our tests on such compounds the gap in r²SCAN+U was typically a third of HSE06's.", "The ground state leaves out spin–orbit coupling, which is strong on Ir, and can change or remove the moments, and with them the order and any gap.", "A further run with spin–orbit coupling ended with markedly other moments than the ground state's, which may or may not be the coupling's doing."]}, "run_times": {"this_property": ["Our DFT code, r²SCAN+U single point with Bader charges (8 atoms, 8×8×8 k-mesh, spin-polarised): 52 s on 4 vCPUs (AMD EPYC)."]}}